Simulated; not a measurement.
{"formula": "SrAs", "space_group": "P-62m", "property": "point defect", "of": {"defect": "Ge on As's site", "site": ["As", "4h", "1/3", "2/3", 0.2076]}, "method": {"name": "DD-RSH-CAM supercell at one k-point, with the atoms held where r²SCAN+rVV10 left them after a search in PBEsol, and corrected for its size", "program": "VASP 6.6.1, with our DFT code for the band gap and the permittivities, and pydefect 0.10.1 for the correction", "known_error": "Four deep acceptors' levels were 0.4 to 1.2 eV deeper than measured."}, "notes": ["Charges from +3 to −1 were calculated, in a supercell of 48 atoms whose images lie 10.3 Å apart. There, at one mean-value k-point, away from Γ, VASP relaxed 15 defect structures with PBEsol, and then, with r²SCAN+rVV10, the best at each charge that the defect held. A relaxation stops, often at its first step in the second functional, once it is predicted to gain under 4 meV more in the first or 8 meV in the second, and that gain is counted. One that runs out of steps may have up to 50 meV left. The size correction (after Kumagai and Oba) uses a static permittivity of 9.4 to 15.6 by axis. Of two sites it is on the one that is lowest at a charge of −1, by 0.00 eV in PBEsol. Its other charges were started only there, and on another site its levels may differ.", "Each charge's spin was chosen at a k-point that splits degenerate levels, and in PBEsol unless another came close there, so a higher one may be the true one. Only the nearest neighbours are listed, so longer bonds may be left out."], "caution": "Some of these results are doubtful; see the notes after them.", "structure": {"cell": {"a": 8.268, "c": 6.188}, "sites": [["Sr", "3f", 0.3116, 0, 0], ["Sr", "3g", 0.646, 0, 0.5], ["As", "2e", 0, 0, 0.298], ["As", "4h", "1/3", "2/3", 0.2076]], "relaxed_in": "r²SCAN+rVV10", "starting_structure": "a calculated one from the Materials Project"}, "values": {"host_band_gap_eV": 0.86}, "ground_state": {"method": "r²SCAN+rVV10", "program": "our DFT code", "energy_above_hull_meV_per_atom": 0, "magnetic_order": "none"}, "notes_on_the_results": {"notes": ["VASP then ran DD-RSH-CAM on two of the defect's structures and on the perfect cell, with the atoms held. Those are the states that were stable in r²SCAN or might become so, and the hybrid hasn't tested any other charge. The valence-band top is the perfect cell's highest level, moved by r²SCAN's step from its k-point to the true top, and the gap of 0.9 eV is DD-RSH-CAM's by our DFT code. DD-RSH-CAM's share of exact exchange falls from 100% at short range to 14% at long range, which is the inverse of the crystal's electronic permittivity, and is half way between at 0.4 Å.", "As the Fermi level rises through the gap, the defect's charge seems to go from +1 to −1. (+1/−1) isn't settled: at a charge of 0, a further electron may well be held like the one before it, but this method can't show by how much. Whatever that state's energy, the charges +1 and −1 cross 0.65 eV above the valence-band top and 0.22 eV below the conduction-band bottom, so the donor level is at least that deep. The charge of −1 may not be stable at all, since the state at a charge of 0 may lie lower.", "Counting from the valence-band top, the study from r²SCAN+rVV10's energies, in HSE06's gap of 0.7 eV, has (+1/−1) unsettled at 0.46 eV.", "At a charge of −1, it has 1 As at 2.57 Å and 3 Sr at 3.12 Å, where As had 1 As at 2.57 Å and 3 Sr at 3.13 Å. At a charge of +1, with two unpaired electrons and 50% of the atoms' spin on one Ge, it has 1 As at 2.40 Å and 3 Sr at 3.22 Å, where As had 1 As at 2.57 Å and 3 Sr at 3.13 Å.", "Not every starting structure settled in the search for a distortion that traps a hole at a charge of −1, so a lower state at a charge of 0 may have been missed.", "The remaining notes are on the crystal's structure and ground state.", "In r²SCAN+rVV10, a gap as narrow as this crystal's is often half the real one, or less."]}, "run_times": {"this_property": ["Our DFT code, r²SCAN DFPT permittivity and Born charges with their ground state (12 atoms, 80 k-points, 252-point k-mesh for the density and further k-points of its own for the field's response): 86 s on 16 vCPUs (AMD EPYC).", "Our DFT code, RPA@r²SCAN dielectric matrix at one q-point with its ground state (12 atoms, 2 k-points, 1,528 empty bands, 150 eV screening cutoff): 41 s on 16 vCPUs (AMD EPYC).", "Our DFT code, DD-RSH-CAM single point (12 atoms, 80 k-points): 1.7 min on 16 vCPUs (AMD EPYC).", "Our DFT code, DD-RSH-CAM's screened stand-in single point with band energies (12 atoms, 80 k-points, bands at 1 k-point): 2.2 min on 16 vCPUs (AMD EPYC).", "Our DFT code, r²SCAN single point, 2 runs (12 atoms): 14 s (36 k-points) and 22 s (150 k-points) on 4 vCPUs (AMD EPYC).", "Our DFT code, r²SCAN single point with band energies (12 atoms, 80 k-points, bands at 64 k-points): 15 s on 16 vCPUs (AMD EPYC).", "Our DFT code, r²SCAN single point with band energies, 3 runs (12 atoms, 80 k-points): from 16 s (bands at 6 k-points) to 21 s (bands at 12 k-points) on 4 vCPUs (AMD EPYC), summing to 54 s.", "Our DFT code, HSE06 single point with band energies (12 atoms, 80 k-points, bands at 1 k-point): 72 s on 16 vCPUs (AMD EPYC).", "Our DFT code, r²SCAN DFPT Γ-point phonons, permittivity and Born charges with their ground state (12 atoms, 80 k-points, 252-point k-mesh for the density and further k-points of its own for the field's response): 2.8 min on 16 vCPUs (AMD EPYC).", "pydefect, finite-size charge corrections, 19 runs: 2 to 3 s each on 4 vCPUs, summing to 44 s.", "Its runs, timed or not, include those on the perfect crystal, and the semilocal search for the defect's structures."]}}